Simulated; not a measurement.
{"formula": "Na3PdAs3", "space_group": "C2/m", "property": "Bader charges", "method": {"name": "r²SCAN, with Bader's analysis of the density", "program": "our DFT code", "known_error": "In our tests on over 100 crystals, our DFT code's and VASP's mean charges of an element differed by 0.01 e in the median, and by about 0.3 e at most, in perchlorates, where our DFT code's match a calculation with all the electrons."}, "notes": ["Sites are numbered by element in the order of the structure's list, and are given only where an element's atoms differ by 0.05 e or more.", "A Bader charge is not an oxidation state: in a salt it's usually smaller, and in an alloy it also counts how the atoms share the space.", "Our own script averages the atoms' charges, and gives any maximum of the density on a bond between two like atoms of a non-metal or metalloid to those atoms.", "Electrons between the atoms, as in an electride, count as an atom's unless the density has a maximum there."], "structure": {"cell": {"a": 10.569, "b": 4.431, "c": 13.506, "beta": 110.82}, "sites": [["Na", "4i", 0.0225, 0, 0.3722], ["Na", "4i", 0.1016, 0, 0.9189], ["Na", "4i", 0.2441, 0, 0.2279], ["Pd", "4i", 0.2532, 0, 0.5924], ["As", "4i", 0.3756, 0, 0.4602], ["As", "4i", 0.3929, 0, 0.9235], ["As", "4i", 0.4581, 0, 0.7668]], "relaxed_in": "r²SCAN", "starting_structure": "a calculated one from the Alexandria database"}, "values": {"mean_charges_e": {"Na": 0.82, "Pd": -0.37, "As": -0.7}, "charges_of_unlike_sites_e": {"As1": -0.4, "As2": -0.78, "As3": -0.92}, "mean_basin_volumes_Å3": {"Na": 9.5, "Pd": 23.6, "As": 31.9}}, "ground_state": {"method": "r²SCAN", "program": "our DFT code", "energy_above_hull_meV_per_atom": 43, "magnetic_order": "none"}, "run_times": {"this_property": ["Our DFT code, r²SCAN single point with Bader charges (14 atoms, 400 k-points): 32 s on 16 vCPUs (Intel Xeon)."]}}